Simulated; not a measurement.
{"formula": "CsGeVI6", "space_group": "C2", "property": "Bader charges", "method": {"name": "r²SCAN+U+rVV10 (U = 1 eV on V), with Bader's analysis of the density", "program": "our DFT code", "known_error": "In our tests on over 100 crystals, our DFT code's and VASP's mean charges of an element differed by 0.01 e in the median, and by about 0.3 e at most, in perchlorates, where our DFT code's match a calculation with all the electrons."}, "notes": ["A Bader charge is not an oxidation state: in a salt it's usually smaller, and in an alloy it also counts how the atoms share the space.", "Our own script averages the atoms' charges, and gives any maximum of the density on a bond between two like atoms of a non-metal or metalloid to those atoms.", "The values leave out spin–orbit coupling.", "The remaining notes are on the crystal's structure and ground state.", "The crystal's structure is within 0.1 Å of space group P312.", "In our tests on five chlorides and bromides, the gap in r²SCAN with a U was up to 1.5 eV too narrow.", "With spin–orbit coupling a gap in r²SCAN+U+rVV10 is usually too narrow, so it needn't be nearer the real one than the gap without.", "r²SCAN+U+rVV10 can choose the wrong magnetic order, or give one to a crystal that really has none.", "With a U, an order of the d orbitals can distort a crystal far more than it really does."], "caution": "The crystal's structure or ground state is in some doubt; see the notes after the results.", "structure": {"cell": {"a": 7.359, "b": 12.787, "c": 8.614, "beta": 90.03}, "sites": [["Cs", "2a", 0, 0, 0], ["Ge", "2b", 0, 0.3344, 0.5], ["V", "2b", 0, 0.6675, 0.5], ["I", "4c", 0.1389, 0.509, 0.6891], ["I", "4c", 0.1654, 0.8163, 0.6881], ["I", "4c", 0.1942, 0.1759, 0.6896]], "relaxed_in": "r²SCAN+U+rVV10 (U = 1 eV on V)", "starting_structure": "a calculated one from the Alexandria database"}, "values": {"mean_charges_e": {"Cs": 0.85, "Ge": 0.78, "V": 1.44, "I": -0.51}, "mean_basin_volumes_Å3": {"Cs": 40.5, "Ge": 18.7, "V": 11.8, "I": 48.4}}, "ground_state": {"method": "r²SCAN+U+rVV10", "program": "our DFT code", "energy_above_hull_meV_per_atom": 95, "magnetic_order": "ferromagnetic", "kind_of_order_is_decided_in_this_method": false}, "notes_on_the_results": {"notes": ["The basins leave out 11% of the cell, where the density is under 0.001 electrons per bohr³.", "The remaining notes are on the crystal's structure and ground state.", "The crystal's relaxation began in space group P312 with 9 atoms in the primitive cell, and didn't keep that symmetry.", "The magnetic order is undecided, since the lowest states are too close to rank with confidence."]}, "run_times": {"this_property": ["Our DFT code, r²SCAN+U+rVV10 single point with Bader charges (9 atoms, 192 k-points, spin-polarised): 46 s on 16 vCPUs (AMD EPYC)."]}}